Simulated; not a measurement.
{"title": "Dissociative adsorption, on bare β-Si₃N₄(0001): Sn(NMe₂)₄ dissociates at its bond to NMe₂", "sort": "dissociative adsorption", "process": "Steps of this sort occur in chemical vapour and atomic layer deposition. These molecules and this surface are one of many combinations that were calculated for comparison, and need not be a working process.", "equation": "Sn(NMe₂)₄ → Sn(NMe₂)₃* + NMe₂*", "notation": "A star marks what is bound to the surface. NMe₂ is dimethylamido.", "surface": "bare β-Si₃N₄(0001)", "molecules": ["Sn(NMe₂)₄, tetrakis(dimethylamido)tin (TDMASn)"], "series": [{"series": "on several surfaces: Sn(NMe₂)₄ dissociates at its bond to NMe₂", "what_changes": "the surface", "here": "bare β-Si₃N₄(0001)"}, {"series": "on bare β-Si₃N₄(0001): M(NMe₂)₄ dissociates at its bond to NMe₂", "what_changes": "the central atom M", "here": "Sn"}], "method": {"slab": "The slab was cut from the bulk crystal, with five atomic planes. Its lowest layers are held at the bulk's places, and their cut bonds are capped with H. Its top was annealed with the learned potential PET-MAD-S 1.6, and r²SCAN+rVV10 then chose among several forms. The cell has r²SCAN+rVV10's own lattice constants. This is the cleaved face, whose threefold Si and twofold N atoms have states in the gap. The crystal's own narrow channels run straight through the slab, to its held back. For this record DFT relaxed all but the 60 held atoms of the slab's 123 (Si₄₅N₆₀H₁₈), in a periodic cell of 13.16 by 13.16 Å at 120° (1.50 nm²) that is 25 Å high. Any DFT that went into making the slab beforehand, as for its lattice constants, was done in our DFT code, another plane-wave PAW code.", "dft": "Plane-wave PAW DFT in VASP 6.6.1, with a cutoff of 500 eV, the Γ point alone, Gaussian smearing of 0.01 eV and a dipole correction. Each gas is one molecule in a box, at the same cutoff. The PAW datasets are VASP's C_GW_new, H_GW, N_GW_new, Si and Sn_d, whose projectors are applied in real space on slabs. Structures were converged on r²SCAN+rVV10's own forces, to 0.03 eV/Å unless a doubt says otherwise, by our optimiser, in which a learned potential only chooses the next point. Each energy is then a single point from a fresh start, with its total moment held at a whole number. Where a closed shell on a slab had orbitals that polarise easily, or a narrow gap, a start with opposed moments was tried too, and a triplet if that won, if the gap was narrow or, in r²SCAN+rVV10, if one atom had filled and empty levels close together. A molecule with a small gap was tried at other total moments. Other methods began from r²SCAN+rVV10's moments, and on a slab kept an open shell's total. The lowest state is given, and that search can miss a lower one. The values in HSE06-D3(BJ), rev-vdW-DF2 and RPBE are such single points on r²SCAN+rVV10's structures, and not those methods' own minima or saddles. RPBE has no dispersion term, so can put a state that dispersion binds, as it does a large adsorbed molecule, far too high. Short launches in RPBE start each run, seed its spins, and print the charges of r²SCAN+rVV10's orbitals, which they then hold still. Their energies and forces, of which VASP can warn, aren't used.", "search": "Paths were searched with the potential PET-MAD (PET-MAD-S 1.6, learned from r²SCAN without spin), with D3(BJ) added. From 12 choices of reacting atoms it relaxed 216 poses with the bonds half made, tried to climb from 34 of them to saddles, and drove the bonds from 52 other starts, and found 27 paths, repeats included. The choices were of these sorts: with the molecule's Sn brought to an N atom bonded to two Si, and its N to a Si atom bonded to three N, across the bond between those; with the molecule's Sn brought to an N atom bonded to two Si, and its N to a Si atom bonded to three N; with the molecule's Sn brought to an N atom bonded to three Si, and its N to a Si atom bonded to three N, across the bond between those; with the molecule's Sn brought to an N atom bonded to three Si, and its N to a Si atom bonded to three N. A second learned potential made 173 further searches for saddles and relaxed 200 poses of the adsorbed gas. The path that is given began as the second potential's proposal. 4 of the lowest paths were then tried in DFT. The record gives one that runs downhill from the gas if there is one, and otherwise the lowest, preferring those without side reactions. Each saddle has a negative curvature in DFT, and was followed down on both sides. A lower path, or another reaction altogether, may exist. Any barrier between the gas and the path's start wasn't searched for in DFT.", "zero_point_terms": "They are harmonic, from the vibrations of 18 atoms at and around the reacting bonds, with all the others held. Each is for r²SCAN+rVV10's own states, and needn't suit a method whose value is between others. None is given for a value whose free molecule isn't wholly among those atoms. DFT's are from central differences of 0.03 Å, which soften the turning of an X–H, so that a free H₂'s or HF's reads up to about 200i cm⁻¹. "}, "known_errors": ["This sort of step missed our check against measurements. Against 2 measured activation energies of water's and methanol's sticking on Si(001), with zero-point terms added, r²SCAN+rVV10 was off by 0.45 eV on average (123% of their mean size), and too low in each. On the same structures the error was 0.27 eV (74%) in HSE06-D3(BJ), 0.33 eV (92%) in rev-vdW-DF2, 0.15 eV (40%) in RPBE. An apparent activation energy of sticking is only a rough measure of the saddle's energy from the gas. No precursor was checked. These checks, and any counts of repeated searches, are from calculations in our DFT code, another code. On our DFT code's structures for 81 cases, VASP's barriers and energies differed from that code's by a mean 0.016 eV in r²SCAN+rVV10 (1.4% of their mean size), by 0.009 eV or less in HSE06-D3(BJ) and RPBE (under 1%), and by 0.031 eV in rev-vdW-DF2 (3%). In the 38 quickest of 64 cases that were repeated whole, r²SCAN+rVV10's values differed by a median 0.013 eV (1%). But three of those searches ended with another path or site, and had values up to fourfold, or 1.5 eV, apart.", "In 97 random steps of this kind, searched with one potential, a second search with twice the tries found a path more than 0.1 eV lower, or one with no barrier, in 16, where barriers averaged 0.9 eV. Three slower ones hadn't ended, and neither search can find a mechanism that wasn't among its routes.", "In our DFT code, a finer k-mesh moved barriers and reaction energies by under 0.01 eV on average (under 1%), and by 0.17 eV at most.", "Energies are electronic ones, extrapolated to no smearing, with no zero-point, thermal or entropy terms and no spin–orbit coupling. They hold for this slab and coverage, and the slab's size wasn't varied for this case."], "doubts": ["Some of these results are doubtful; see the notes after them."], "reacting_bonds": {"site_and_mechanism": "with the molecule's Sn brought to an N atom bonded to two Si, and its N to a Si atom bonded to three N, across the bond between those", "bonds_to_form": ["Sn124–N101", "N135–Si89"], "bonds_to_break": ["Sn124–N135"], "bonds_free_to_break_or_stay": ["N101–Si89"]}, "outcome": "One saddle was found on the path.", "values": [{"quantity": "barrier, for a later part of the step", "definition": "The energy of the saddle less that of the adsorbed complex. The path itself starts 0.85 eV above the latter, and no barrier between those two was calculated.", "eV": {"r²SCAN+rVV10": 1.07, "HSE06-D3(BJ)": 1.2, "rev-vdW-DF2": 1.09, "RPBE": 1.26}}, {"quantity": "saddle's energy from the gas, for a later part of the step", "definition": "The energy of the saddle less that of the reactants apart. It's negative where the saddle lies below the gas's level.", "eV": {"r²SCAN+rVV10": -5.46, "HSE06-D3(BJ)": -5.57, "rev-vdW-DF2": -5.01, "RPBE": -1.84}, "agreement": "The slab's 3 methods with dispersion agree on the sign, and span 0.56 eV, or 10% of r²SCAN+rVV10's value. RPBE, without dispersion, has the same sign as r²SCAN+rVV10."}, {"quantity": "reverse barrier, for a part of the step", "definition": "The energy of the saddle less that of the path's end.", "eV": {"r²SCAN+rVV10": 0.31, "HSE06-D3(BJ)": 0.26, "rev-vdW-DF2": 0.27, "RPBE": 0.23}, "agreement": "The slab's 3 methods with dispersion span 0.05 eV, or 16% of r²SCAN+rVV10's value.", "zero_point_term_to_add_eV": {"r²SCAN+rVV10": 0.0}}, {"quantity": "adsorption energy", "definition": "The energy of the adsorbed complex less that of the reactants apart. It's negative where the gas binds, before it reacts. Only places near the reacting sites were searched.", "eV": {"r²SCAN+rVV10": -6.53, "HSE06-D3(BJ)": -6.77, "rev-vdW-DF2": -6.1, "RPBE": -3.1}, "agreement": "The slab's 3 methods with dispersion agree on the sign, and span 0.67 eV, or 10% of r²SCAN+rVV10's value. RPBE, without dispersion, has the same sign as r²SCAN+rVV10."}, {"quantity": "reaction energy", "definition": "The energy of the path's end less that of the reactants apart. It's negative where the step releases energy. The product is the minimum in which this path ends, and may not be the lowest.", "eV": {"r²SCAN+rVV10": -5.76, "HSE06-D3(BJ)": -5.83, "rev-vdW-DF2": -5.28, "RPBE": -2.07}, "agreement": "The slab's 3 methods with dispersion agree on the sign, and span 0.55 eV, or 10% of r²SCAN+rVV10's value. RPBE, without dispersion, has the same sign as r²SCAN+rVV10."}, {"quantity": "reaction energy to the lowest product found", "definition": "The same equation's energy, to the lowest product of a separate search over sites and conformers, which a learned potential proposed and DFT relaxed. No path to that product was calculated. This case's series take this value. Its route or site, before it relaxed: with the molecule's Sn brought to an N atom bonded to two Si, and its N to a Si atom bonded to three N. In it Si86 is bonded to N97, N135, N80 and N95; N101 is bonded to Si89, Si65 and Sn124; Sn124 is bonded to N101, N99, N103, N153, N144, N126 and Si85; N135 is bonded to C134, C136 and Si86.", "eV": {"r²SCAN+rVV10": -10.28, "HSE06-D3(BJ)": -10.63, "rev-vdW-DF2": -9.62, "RPBE": -5.85}, "agreement": "The slab's 3 methods with dispersion agree on the sign, and span 1.01 eV, or 10% of r²SCAN+rVV10's value. RPBE, without dispersion, has the same sign as r²SCAN+rVV10."}], "notes": ["The first search's path had its top at -5.46 eV from the reactants apart in r²SCAN+rVV10, and a saddle at which none of the step's bonds was clearly changing. So the search was repeated from another seed. That gave a path whose saddles and end reach -5.41 eV, and whose last energy, with any further reactions, is -5.76 eV. It was less sound or not clearly better, so this record gives the first. The first's last energy is -5.76 eV.", "No rate is given, since the barrier or the vibrations that were calculated don't support one.", "HSE06-D3(BJ)'s exact exchange is on VASP's coarser grid (PRECFOCK = Fast). "], "states": {"about": "All of these are r²SCAN+rVV10's, unless a key names another method. An atom's number is its place in the cell, and a bonded neighbour is any atom within about 1.3 times the sum of the covalent radii, which at a saddle can be a mere contact. Energies count from the surface before the step, with any arriving gas far away. An imaginary wavenumber is from DFT's curvature along a direction that the optimiser's model gave, so its size is roughly a lower limit. A slab's gap and edges are those of the whole thin slab at its k-points, surface states and underside included, so they aren't the material's own. Where a molecule has no bound empty level, its LUMO is a state of its box. The dipole is the whole cell's, and is positive where its positive end is on top. Bader's charges are from VASP's smooth valence density, in basins that critic2 found, and in tests lay up to 0.23 e from those of our DFT code (about 6% of Si's, and 10% of H's). ", "in_order": [{"state": "the surface before the step", "is": "a minimum", "lengths_Å": {"N101–Si89": 1.6}, "bonded_neighbours_Å": {"Si89": "N101 1.60, N83 1.70, N95 1.74", "N101": "Si89 1.60, Si65 1.68"}, "bader_charges_e": {"Si89": 2.91, "N101": -2.15}, "gap_eV": {"r²SCAN+rVV10": 2.87, "HSE06-D3(BJ)": 3.77}, "band_edges_from_the_vacuum_eV": {"r²SCAN+rVV10": {"highest_filled": -6.21, "lowest_empty": -3.34}, "HSE06-D3(BJ)": {"highest_filled": -6.76, "lowest_empty": -2.99}}, "dipole_e_Å": -1.16}, {"state": "the arriving gas", "is": "a molecule of SnC₈H₂₄N₄", "lengths_Å": {"Sn124–N135": 2.04}, "bonded_neighbours_Å": {"Sn124": "N126 2.04, N153 2.04, N135 2.04, N144 2.04", "N135": "C136 1.45, C134 1.45, Sn124 2.04"}, "bader_charges_e": {"Sn124": 2.08, "N135": -1.27}, "homo_lumo_gap_eV": {"r²SCAN+rVV10": 3.87, "HSE06-D3(BJ)": 4.81}}, {"state": "the adsorbed complex", "is": "a minimum off the path, the lowest that was found with the gas whole, which may lie at another site", "energy_eV": -6.53, "lengths_Å": {"Sn124–N135": 2.05, "N153–Si86": 1.9, "N144–Si89": 1.91}, "bonded_neighbours_Å": {"Si86": "N97 1.63, N80 1.72, N95 1.82, N153 1.90", "Si89": "N101 1.63, N83 1.72, N95 1.82, N144 1.91", "Sn124": "N135 2.05, N95 2.17, N144 2.22, N126 2.23, N153 2.24", "N135": "C136 1.45, C134 1.46, Sn124 2.05", "N144": "C145 1.49, C143 1.50, Si89 1.91, Sn124 2.22", "N153": "C152 1.48, C154 1.50, Si86 1.90, Sn124 2.24"}, "bader_charges_e": {"Si86": 3.03, "Si89": 3.03, "Sn124": 2.05, "N135": -1.25, "N144": -1.42, "N153": -1.43, "sum over the atoms from the gas": -0.15}, "gap_eV": {"r²SCAN+rVV10": 2.05, "HSE06-D3(BJ)": 2.98}, "dipole_e_Å": 0.58, "other_bonds_since_the_reactants": "Si86–N153, Si89–N144, Si92–N126 and N95–Sn124 formed"}, {"state": "the path's start", "is": "a minimum", "energy_eV": -5.68, "lengths_Å": {"Sn124–N101": 2.15, "N135–Si89": 1.8, "Sn124–N135": 2.46, "N101–Si89": 1.7}, "other_bonds_since_the_reactants": "Si86–N126 and Si93–H146 formed"}, {"state": "the saddle", "is": "a saddle", "energy_eV": -5.46, "lengths_Å": {"Sn124–N101": 2.1, "N135–Si89": 1.74, "Sn124–N135": 3.0, "N101–Si89": 1.73}, "angles_deg": {"N135–Sn124–N101": 60, "Si89–N101–Sn124": 104, "Sn124–N135–Si89": 74, "N101–Si89–N135": 100}, "bonded_neighbours_Å": {"Si89": "N101 1.73, N83 1.74, N135 1.74, N95 1.77", "N101": "Si89 1.73, Si65 1.74, Sn124 2.10", "Sn124": "N144 2.04, N153 2.05, N101 2.10, N126 2.17", "N135": "C136 1.47, C134 1.47, Si89 1.74"}, "bader_charges_e": {"Si89": 3.07, "N101": -2.03, "Sn124": 2.09, "N135": -1.53, "sum over the atoms from the gas": -0.14}, "gap_eV": {"r²SCAN+rVV10": 2.27, "HSE06-D3(BJ)": 3.16}, "dipole_e_Å": 0.1, "other_bonds_since_the_reactants": "Si86–N126 formed"}, {"state": "the path's end", "is": "a minimum", "energy_eV": -5.76, "lengths_Å": {"Sn124–N101": 2.09, "N135–Si89": 1.71, "Sn124–N135": 3.52, "N101–Si89": 1.76}, "bonded_neighbours_Å": {"Si89": "N135 1.71, N83 1.76, N101 1.76, N95 1.77", "N101": "Si65 1.75, Si89 1.76, Sn124 2.09", "Sn124": "N153 2.06, N144 2.07, N101 2.09, N126 2.20", "N135": "C136 1.46, C134 1.47, Si89 1.71"}, "bader_charges_e": {"Si89": 3.07, "N101": -2.0, "Sn124": 2.09, "N135": -1.56, "sum over the atoms from the gas": -0.24}, "gap_eV": {"r²SCAN+rVV10": 2.07, "HSE06-D3(BJ)": 3.01}, "dipole_e_Å": 0.08, "other_bonds_since_the_reactants": "Si86–N126 and Si88–H149 formed"}]}, "structures": {"about": "Positions in Å of the reacting groups and the atoms that hold them, with the vacuum along +z. The slab is periodic in its plane, so two bonded atoms may be printed a cell apart. The minima and saddles are r²SCAN+rVV10's.", "the path's start": "Si65 5.06 9.15 11.64; N83 4.41 12.41 11.58; Si86 1.36 9.86 13.01; Si88 3.91 3.74 12.78; Si89 3.94 11.59 13.01; Si93 7.86 9.06 12.92; N95 2.19 11.43 13.15; N101 4.57 10.01 13.07; Sn124 3.95 9.68 15.10; C125 1.39 8.04 15.34; N126 1.82 9.36 14.79; C127 1.07 10.36 15.65; H128 0.32 7.90 15.11; H129 1.54 8.04 16.42; H130 1.94 7.24 14.86; H131 1.39 11.37 15.42; H132 1.28 10.13 16.69; H133 0.01 10.26 15.42; C134 5.84 11.95 15.13; N135 4.43 12.05 14.68; C136 3.86 13.27 15.29; H137 6.42 11.29 14.47; H138 5.86 11.57 16.16; H139 6.31 12.93 15.10; H140 4.18 13.34 16.33; H141 4.22 14.15 14.75; H142 2.77 13.27 15.24; C143 6.46 8.31 15.34; N144 5.14 7.99 15.40; C145 4.68 6.62 15.38; H146 6.81 8.72 14.18; H147 6.75 9.22 15.88; H148 7.16 7.49 15.48; H149 4.11 6.39 14.47; H150 4.02 6.46 16.25; H151 5.53 5.93 15.44; C152 3.46 11.23 17.75; N153 3.86 9.98 17.15; C154 4.72 9.26 18.07; H155 2.81 11.82 17.10; H156 4.31 11.87 18.04; H157 2.89 11.03 18.68; H158 4.97 8.27 17.69; H159 4.18 9.12 19.02; H160 5.65 9.80 18.30", "the saddle": "Si65 5.06 9.15 11.63; N83 4.42 12.37 11.61; Si86 1.34 9.86 13.00; Si88 3.96 3.83 12.85; Si89 3.95 11.58 13.09; Si93 7.96 9.04 12.82; N95 2.19 11.42 13.15; N101 4.56 9.97 13.08; Sn124 3.93 9.19 14.92; C125 1.08 8.08 15.26; N126 1.77 9.29 14.74; C127 1.27 10.39 15.65; H128 0.00 8.23 15.15; H129 1.33 7.96 16.32; H130 1.38 7.21 14.69; H131 1.81 11.31 15.47; H132 1.42 10.07 16.68; H133 0.21 10.53 15.44; C134 5.87 11.86 15.09; N135 4.49 12.12 14.65; C136 4.01 13.36 15.27; H137 6.40 11.21 14.38; H138 5.87 11.38 16.08; H139 6.43 12.79 15.15; H140 4.30 13.38 16.32; H141 4.44 14.23 14.77; H142 2.92 13.44 15.20; C143 6.28 7.73 15.33; N144 4.89 7.41 15.16; C145 4.44 6.06 15.24; H146 6.70 8.24 14.42; H147 6.45 8.44 16.16; H148 6.90 6.84 15.48; H149 4.48 5.50 14.25; H150 3.40 6.01 15.56; H151 5.07 5.48 15.92; C152 3.80 10.92 17.54; N153 4.01 9.63 16.92; C154 4.55 8.69 17.89; H155 3.40 11.64 16.83; H156 4.73 11.33 17.96; H157 3.08 10.82 18.37; H158 4.66 7.70 17.46; H159 3.86 8.62 18.74; H160 5.53 9.02 18.28", "the path's end": "Si65 5.07 9.14 11.61; N83 4.44 12.33 11.64; Si86 1.33 9.87 12.99; Si88 4.03 3.86 12.93; Si89 3.96 11.54 13.13; Si93 8.01 9.06 12.76; N95 2.20 11.40 13.18; N101 4.55 9.88 13.11; Sn124 3.89 8.70 14.70; C125 0.79 8.05 15.05; N126 1.73 9.13 14.65; C127 1.53 10.21 15.68; H128 -0.12 8.53 15.43; H129 1.23 7.44 15.85; H130 0.52 7.43 14.21; H131 2.29 10.99 15.59; H132 1.58 9.76 16.67; H133 0.54 10.64 15.51; C134 5.99 11.82 14.94; N135 4.60 12.14 14.60; C136 4.13 13.35 15.28; H137 6.53 11.38 14.10; H138 6.05 11.12 15.79; H139 6.52 12.73 15.22; H140 4.34 13.28 16.35; H141 4.64 14.24 14.88; H142 3.06 13.49 15.13; C143 6.04 6.92 15.80; N144 4.72 6.86 15.18; C145 4.12 5.64 15.17; H146 6.60 7.79 15.43; H147 5.97 7.00 16.89; H148 6.61 6.03 15.53; H149 4.47 4.94 14.17; H150 3.04 5.64 15.06; H151 4.49 4.95 15.94; C152 4.17 10.51 17.31; N153 4.17 9.20 16.68; C154 3.76 8.21 17.67; H155 4.23 11.30 16.58; H156 5.01 10.60 18.01; H157 3.25 10.67 17.90; H158 3.72 7.21 17.25; H159 2.77 8.45 18.09; H160 4.47 8.20 18.51"}, "notes_on_the_results": {"doubts": ["The path's start lies 0.85 eV above the adsorbed complex. No path up to it was converged, so a higher saddle may lie there. Or a much easier way may start from that complex.", "At the path's start Sn124–N135 parted already. No saddle was located for that, and one may lie higher.", "Another proposed path, which might be lower, came to nothing in DFT. It reacted in another way first.", "At the saddle none of the step's own bonds is clearly forming or breaking: each is either well beyond a bond's length or little changed by the unstable mode, in which H147 moves most. So it's either a very loose saddle or that of another motion on the way, such as a group's turning. Values that rest on it are this path's, and a better path may lie lower."]}, "run_times": ["search for the step's paths with the learned potential PET-MAD and D3(BJ), 2 runs (160 atoms): 8,494 to 16,185 s each on 16 vCPUs (AMD EPYC).", "first guesses at the step's saddles with the learned potential PET-MAD and D3(BJ), 2 runs (160 atoms): 741 to 1,004 s each on 16 vCPUs (AMD EPYC).", "searches for saddles and their ends with a learned potential, and not DFT, 6 runs (160 atoms): 26 to 600 s each on one shared H100.", "turning groups about their bonds, with no energies, 2 runs: 5 to 6 s each on 4 vCPUs (AMD EPYC, Intel Xeon).", "relaxations with a learned potential, and not DFT, 3 runs (160 atoms): 26 to 66 s each on one shared H100.", "checks of the proposed structures with the learned potential PET-MAD and D3(BJ), 3 runs (160 atoms): 32 to 474 s each on 8 vCPUs (AMD EPYC, Intel Xeon).", "r²SCAN+rVV10 relaxation in VASP, with the learned potential PET-MAD choosing the steps, 15 runs (123 to 160 atoms): 368 to 1,318 s each on 32 vCPUs (AMD EPYC, Intel Xeon).", "r²SCAN+rVV10 single point in VASP, after a rough start in RPBE, 21 runs (123 to 160 atoms): 255 to 4,492 s each on 32 vCPUs (AMD EPYC, Intel Xeon).", "r²SCAN+rVV10 relaxation of a molecule in VASP, with the learned potential PET-MAD choosing the steps, 3 runs (37 atoms): 1,266 to 3,261 s each on 8 vCPUs (AMD EPYC).", "r²SCAN+rVV10 single point of a molecule in VASP, after a rough start in RPBE (37 atoms): 3,541 s on 8 vCPUs (AMD EPYC).", "r²SCAN+rVV10 search for saddles and their ends in VASP, with the learned potential PET-MAD choosing the steps, 2 runs (160 atoms): 10,634 to 32,800 s each on 32 vCPUs (AMD EPYC).", "search for the lowest product with the learned potential PET-MAD and D3(BJ) (160 atoms): 833 s on 16 vCPUs (AMD EPYC).", "rev-vdW-DF2 single point in VASP, after a rough start in RPBE, 10 runs (123 to 160 atoms): 155 to 391 s each on 16 vCPUs (AMD EPYC, Intel Xeon).", "RPBE single point in VASP, after a rough start in RPBE, 10 runs (123 to 160 atoms): 122 to 338 s each on 16 vCPUs (AMD EPYC, Intel Xeon).", "HSE06-D3(BJ) single point in VASP, after a rough start in RPBE, 10 runs (123 to 160 atoms): 340 to 1,359 s each on 32 vCPUs (AMD EPYC, Intel Xeon).", "rev-vdW-DF2 single point of a molecule in VASP, after a rough start in RPBE (37 atoms): 3,101 s on 8 vCPUs (AMD EPYC).", "RPBE single point of a molecule in VASP, after a rough start in RPBE (37 atoms): 1,656 s on 8 vCPUs (AMD EPYC).", "HSE06-D3(BJ) single point of a molecule in VASP, after a rough start in RPBE (37 atoms): 210 s on 8 vCPUs (AMD EPYC).", "r²SCAN+rVV10 force constants by finite differences in VASP, 8 runs (123 to 160 atoms): 3,670 to 14,363 s each on 32 vCPUs (AMD EPYC, Intel Xeon).", "r²SCAN+rVV10 force constants by finite differences in VASP, 2 runs (37 atoms): 6,824 to 10,683 s each on 8 vCPUs (AMD EPYC)."]}